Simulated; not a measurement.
{"formula": "Mg2ZnWN4", "space_group": "I-42m", "property": "Seebeck coefficient against doping and temperature", "of": {"carriers": "holes"}, "method": {"name": "Boltzmann equation at a constant relaxation time, on HSE06's bands with spin–orbit coupling, as our own script fitted them to its levels and r²SCAN's", "program": "The DFT code and BoltzTraP2 26.3.1", "known_error": "In our only tests with gaps over 1 eV in r²SCAN, on three oxides and TiCoSb, whose gaps reach 2.2 eV, it fell short of all 14 measured coefficients, typically by a third."}, "notes": ["BoltzTraP2 interpolated the bands from 198 k-points that symmetry leaves distinct, and misses further points near the edges by about 1 meV.", "Each mass is that of one parabolic band with as many holes and the same conductivity or Seebeck coefficient.", "The values without an axis are for grains of all orientations side by side.", "While one sign of carrier conducts, the coefficient depends on how the relaxation time changes with energy, and not on its length. The second set of values has scattering in proportion to the density of states, which in doped crystals missed measurements by more, nearly always falling short, and sometimes had the wrong sign.", "Doping only moves the Fermi level in the static crystal's bands, which is crude at 10²¹ per cm³. Phonon drag and polarons are left out, and whether the crystal can be so doped or so heated isn't calculated.", "The remaining notes are on the crystal's structure and ground state.", "The gap in r²SCAN is typically 20 to 30% too narrow, by our tests."], "caution": "Some of these results are doubtful; see the notes after them.", "values": {"net_doping_per_cm3": [1e+18, 1e+19, 1e+20, 1e+21], "seebeck_coefficient_microvolt_per_K": {"300 K": [677, 479, 289, 122], "600 K": [773, 574, 377, 188], "900 K": [817, 619, 421, 226]}, "seebeck_coefficient_with_scattering_by_density_of_states_microvolt_per_K": {"300 K": [562, 365, 185, 74], "600 K": [694, 496, 301, 130], "900 K": [757, 559, 362, 175]}, "seebeck_coefficient_by_axis_microvolt_per_K": {"a": {"300 K": [686, 489, 297, 127], "600 K": [779, 581, 383, 193], "900 K": [821, 623, 425, 229]}, "c": {"300 K": [639, 442, 252, 94], "600 K": [736, 538, 341, 155], "900 K": [789, 591, 393, 202]}}, "conductivity_over_relaxation_time_1e18_per_ohm_m_s": {"300 K": [0.021, 0.21, 2.0, 18], "600 K": [0.017, 0.17, 1.7, 15], "900 K": [0.014, 0.14, 1.4, 13]}, "conductivity_over_relaxation_time_by_axis_1e18_per_ohm_m_s": {"a": {"300 K": [0.025, 0.25, 2.5, 23], "600 K": [0.021, 0.21, 2.1, 20], "900 K": [0.018, 0.18, 1.8, 17]}, "c": {"300 K": [0.012, 0.12, 1.1, 8.0], "600 K": [0.0074, 0.074, 0.72, 5.9], "900 K": [0.0052, 0.052, 0.51, 4.5]}}, "fermi_level_below_the_valence_band_top_eV": {"300 K": [-0.13, -0.07, 0.0, 0.08], "600 K": [-0.33, -0.21, -0.09, 0.05], "900 K": [-0.55, -0.37, -0.19, 0.0]}, "conductivity_mass_in_electron_masses": {"300 K": [1.4, 1.4, 1.4, 1.6], "600 K": [1.7, 1.7, 1.7, 1.8], "900 K": [2.0, 2.0, 2.1, 2.2]}, "seebeck_mass_in_electron_masses": {"300 K": [4.1, 4.2, 4.3, 4.6], "600 K": [4.3, 4.4, 4.4, 4.3], "900 K": [4.1, 4.1, 4.1, 4.0]}, "highest_power_factor_over_relaxation_time_1e10_W_per_m_K2_s": {"300 K": 28, "600 K": 54, "900 K": 66}, "doping_at_that_power_factor_per_cm3": {"300 K": 7e+20, "600 K": 1e+21, "900 K": 1e+21}, "seebeck_coefficient_at_that_power_factor_microvolt_per_K": {"300 K": 147, "600 K": 188, "900 K": 226}, "gap_of_these_bands_eV": 3.21}, "structure": {"cell": {"a": 4.647, "c": 9.357}, "sites": [["Mg", "4d", 0, 0.5, 0.25], ["Zn", "2a", 0, 0, 0], ["W", "2b", 0, 0, 0.5], ["N", "8i", 0.2319, 0.2319, 0.3842]], "relaxed_in": "r²SCAN", "starting_structure": "a calculated one from the Alexandria database"}, "ground_state": {"method": "r²SCAN", "program": "dft", "energy_above_hull_meV_per_atom": 32, "magnetic_order": "none"}, "notes_on_the_results": {"notes": ["The bands are r²SCAN's, corrected by a fit to HSE06's own levels at 48 k-points. Near the edges the fit misses a point that is left out of it by about 2 meV, on average.", "The bands have a gap of 3.21 eV, against a gap of 2.40 eV in r²SCAN with spin–orbit coupling.", "Within 0.3 eV of their top, the valence bands have maxima at a point near k = (0.43, 0, 0) (4 valleys, in one spin–orbit branch), at a point near k = (0.44, 0, 0.01) (4 valleys, in one spin–orbit branch, 0.03 eV lower), at the zone-boundary point k = (0.5, 0.5, 0.5) (one valley, 0.05 eV lower) and at the zone-boundary point k = (0.5, 0.5, 0) (2 valleys, 0.20 eV lower). Here k is in the reciprocal axes of the conventional cell. Valleys with a barrier of under 15 meV between them count as one. Where the coupling parts the spins, a valley that is named for a point may lie beside it.", "The highest power factor is sought among the dopings of 10¹⁷ to 10²¹ per cm³ that give the coefficient the carriers' own sign, and leave the Fermi level within 0.5 eV of the gap. At 600 and 900 K it is still rising at one of those limits."]}, "run_times": {"this_property": ["r²SCAN+SOC single point with band energies, 3 runs (8 atoms, 5×5×5 k-mesh): from 8 s (bands at 48 k-points) to 11 s (bands at 148 k-points) on 16 vCPUs (AMD EPYC), summing to 28 s.", "r²SCAN+SOC single point with band energies, 2 runs (8 atoms, 5×5×5 k-mesh): 14 s (bands at 4 k-points) and 16 s (bands at 12 k-points) on 4 vCPUs (Intel Xeon).", "Gaussian-process model of a hybrid's correction to the bands, 3 runs: 1 to 2 s each on 4 vCPUs (AMD EPYC), summing to 5 s.", "HSE06+SOC single point with band energies, 2 runs (8 atoms, 75 k-points, light settings): 56 s (bands at 20 k-points) and 58 s (bands at 16 k-points) on 16 vCPUs (AMD EPYC).", "BoltzTraP2, band interpolation and Boltzmann transport (8 atoms, 14 bands, 198 irreducible k-points): 9 s on 4 vCPUs (AMD EPYC).", "BoltzTraP2, band interpolation and search for valleys (8 atoms, 14 bands, 198 irreducible k-points): 4 s on 4 vCPUs (AMD EPYC).", "Together these used 41 vCPU-minutes."]}}